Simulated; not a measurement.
{"formula": "Th4Sb3N4", "space_group": "Amm2", "property": "plasma frequency and Fermi velocity", "method": {"name": "r²SCAN", "program": "The DFT code and BoltzTraP2 26.3.1", "known_error": "In our tests on 28 metals, its plasma frequencies missed the measured ones by 13% in the median and were mostly too high, most of all in the magnets Fe and FeSn, at 1.7 and 2.6 times the measured."}, "notes": ["BoltzTraP2 interpolated the bands from 14039 irreducible k-points. The sums over the Fermi surface are at 300 K, without spin–orbit coupling. The plasma frequency is Drude's, unscreened. All electrons are taken to have one mean free path λ, which isn't calculated. Correlations that make electrons heavier are left out."], "caution": "Some of these results are doubtful; see the notes after them.", "values": {"plasma_frequency_eV": 2.94, "rms_fermi_velocity_1e5_m_per_s": 7.48, "resistivity_times_mean_free_path_1e-16_ohm_m2": 45.0, "lowest_plasma_frequency_eV": 0.45, "highest_plasma_frequency_eV": 3.69, "resistivity_times_mean_free_path_along_best_axis_1e-16_ohm_m2": 27.9, "resistivity_times_mean_free_path_along_worst_axis_1e-16_ohm_m2": null}, "structure": {"cell": {"a": 8.456, "b": 4.126, "c": 14.606}, "sites": [["Th", "2a", 0, 0, 0], ["Th", "2b", 0.5, 0, 0.013], ["Th", "4c", 0.2414, 0, 0.6574], ["Sb", "2a", 0, 0, 0.2942], ["Sb", "4c", 0.3173, 0, 0.3524], ["N", "2a", 0, 0, 0.5741], ["N", "2b", 0.5, 0, 0.5956], ["N", "4c", 0.2457, 0, 0.0798]], "relaxed_in": "r²SCAN", "starting_structure": "a calculated one from the Alexandria database"}, "ground_state": {"method": "r²SCAN", "program": "dft", "energy_above_hull_meV_per_atom": 0, "magnetic_order": "none"}, "notes_on_the_results": {"notes": ["The plasma frequency is 3.69 eV along b, 3.47 along a and 0.45 along c, with a root mean square of 2.94. On their own k-mesh, these sums have 0.14 states per eV and atom at the Fermi level.", "The resistivity times λ is 27.9 × 10⁻¹⁶ Ω m² along b, 33.2 along a and 1400 along c, with a harmonic mean of 45.0. A product of over 999 isn't given as a value, since it is only rough, and the k-mesh's noise can make it far too low."]}, "run_times": {"this_property": ["r²SCAN single point with band energies, 24 runs (11 atoms, 192 k-points): from 18 s (bands at 66 k-points) to 3.5 min (bands at 1,755 k-points) on 16 vCPUs, summing to 33 min.", "BoltzTraP2, band interpolation and Boltzmann transport, 5 runs (11 atoms, 5 bands): from 3 s (66 irreducible k-points) to 36 s (2,576 irreducible k-points) on 4 vCPUs (Intel Xeon), summing to 56 s.", "BoltzTraP2, band interpolation and Boltzmann transport, 2 runs (11 atoms, 5 bands): 3.5 min (7,040 irreducible k-points) and 12 min (14,039 irreducible k-points) on 32 vCPUs.", "Together these used 17 vCPU-hours."]}}